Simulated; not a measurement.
{"formula": "Co2PaO6", "space_group": "P-31m", "property": "orbital make-up of the electronic states", "method": {"name": "r²SCAN+U (U = 2.3 eV on Co), with Löwdin's projections of the states", "program": "our DFT code", "known_error": "In our tests on eleven compounds of Cr to Ni, VASP's U, which acts on other orbitals than our DFT code's, gave the d states 1 to 9 points more of the valence edge, in one made the lowest empty state another band's, and moved the d states' centre up by up to 0.4 eV and the anion's p down by up to 0.6 in the five where those were compared, while another choice of orbitals often changes a share by 10 to 60% of itself."}, "notes": ["Our DFT code projects the states on free atoms' orbitals, made orthogonal by Löwdin's method, and our own script averages over energy, so counts and shares are approximate.", "A shell's centre is the mean energy of the middle 80% of its filled states, over all its element's atoms, and its marks are the means around their 10% and 90% points. Its count includes its share of the bonds, so a formally empty shell has one too.", "What a shell has below the lowest energy that is counted, as in the 2s bands of N, O and F, is left out, so its count can be short.", "Energies are from the valence-band top, and states are counted down to −12 eV. A shell may have gaps between its marks, so its centre is a mean and needn't be a level. Weight in a distant band can pull a mark far out, and the centre too.", "The U lowers the filled states of the shell that it acts on and raises the empty ones, so these figures depend on its size.", "In reality the 5f states of Pa are much changed by spin–orbit coupling and by correlation, which are left out, so their figures are only a rough guide.", "The shares of the highest filled and the lowest empty state are means over any states that are degenerate with them. Those within 0.3 eV can differ, since a flatter band nearby can outweigh that state.", "The rest of the states lies in shells that aren't named, such as most elements' outer s, or in no orbital, as between the atoms. Most metals' empty p shells aren't projected on, so their neighbours' counts and shares take in part of that weight.", "The d shell of Pa is wide enough to take in part of the neighbours' states, so its weight in the filled states can be too high.", "The remaining notes are on the crystal's structure and ground state.", "Few compounds of Pa have been made, so a missing competing phase is likelier than usual.", "r²SCAN+U can choose the wrong magnetic order, or give one to a crystal that really has none."], "caution": "The crystal's structure or ground state is in some doubt; see the notes after the results.", "values": {"filled_shells": {"Co 3d": {"electrons_per_atom": 7.0, "centre_eV": -2.71, "lower_mark_eV": -5.4, "upper_mark_eV": -0.5}, "Pa 6d": {"electrons_per_atom": 1.5, "centre_eV": -4.0, "lower_mark_eV": -5.9, "upper_mark_eV": -1.2}, "Pa 5f": {"electrons_per_atom": 1.5, "centre_eV": -2.4, "lower_mark_eV": -4.8, "upper_mark_eV": -0.6}, "O 2p": {"electrons_per_atom": 4.7, "centre_eV": -3.13, "lower_mark_eV": -5.6, "upper_mark_eV": -0.8}}, "shares_within_0.3_eV_of_the_valence_band_top_percent": {"Co 3d": 47, "O 2p": 47, "Pa 5f": 3, "Pa 6d": 1, "the rest": 2}, "shares_within_0.3_eV_of_the_conduction_band_bottom_percent": {"Co 3d": 54, "O 2p": 38, "Pa 5f": 4, "Pa 6d": 1, "the rest": 2}, "shares_of_the_highest_filled_state_percent": {"O 2p": 52, "Co 3d": 41, "Pa 5f": 2, "the rest": 5}, "shares_of_the_lowest_empty_state_percent": {"Co 3d": 51, "O 2p": 42, "Pa 5f": 5, "Pa 6d": 1, "the rest": 1}}, "structure": {"cell": {"a": 4.839, "c": 4.751}, "sites": [["Co", "2c", "1/3", "2/3", 0], ["Pa", "1b", 0, 0, 0.5], ["O", "6k", 0.3595, 0, 0.2195]], "relaxed_in": "r²SCAN+U (U = 2.3 eV on Co)", "starting_structure": "a calculated one from the Alexandria database"}, "ground_state": {"method": "r²SCAN+U", "program": "our DFT code", "energy_above_hull_meV_per_atom": 107, "magnetic_order": "antiferromagnetic", "kind_of_order_is_decided_in_this_method": false}, "notes_on_the_results": {"notes": ["The remaining notes are on the crystal's structure and ground state.", "The magnetic order is undecided, since the lowest states are too close to rank with confidence.", "In its magnetic order, a distortion strains the crystal by up to 0.7% and shifts atoms by up to 0.03 Å, which is averaged out in the structure that is given.", "The electrons with a U may settle in several states, and this is the lowest that a search found in this cell.", "The ground state's band edges weren't searched for again with spin–orbit coupling, so its gap with that may be too wide.", "Where a spin is spread over several atoms, as here, the gap in r²SCAN+U was mostly from a tenth to nearly all of HSE06's in our tests."]}, "run_times": {"this_property": ["Our DFT code, r²SCAN+U single point with density of states (36 atoms, 100 k-points, 504-point k-mesh for the density of states, spin-polarised): 4.6 min on 16 vCPUs (AMD EPYC)."]}}